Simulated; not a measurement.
{"series": "Core levels after adsorption of BMe3 on the metals, nitrides and oxides that meet in selective deposition", "what_changes": "the surface", "about": "These values are gathered from the members' own records, and the series may have further members that aren't given here. A pair of members is compared in the methods that have both. The methods disagree on it if two put it in opposite orders, each by more than any stated margin, and it's otherwise too close to tell if one is within that margin. Signs are counted likewise. A percentage is null where the mean size is within the margin. Agreement between methods doesn't show that they're right.", "quantities": [{"quantity": "B 1s binding energy from the Fermi level, in eV", "methods_and_checks": ["Plane-wave PAW DFT in VASP 6.6.1, as the difference of total energies with and without a core hole, corrected on a surface for the hole's periodic images. Each functional takes the same structure, which r²SCAN+rVV10 in our DFT code relaxed, mostly from a learned potential's proposal. Each element's binding energies are tied to one measured line, so the functionals' agreement on their size shows little, and it's their changes between members that test them. The runs have a frozen core, and on our test molecules r²SCAN's 2p shifts of Al, Si, P and S were on average 6 to 7% larger than all-electron PySCF's, by up to 0.6 eV, and some metals' were off by as large a share or more. A small shift whose initial- and final-state parts nearly cancel can be off by a larger one. A member with unlike atoms of an element gives the sort that its note names. Unless the quantity names an element, that atom can be of another element from one member to the next, as the one that binds comes first. Outside metals each face has its own zero, its vacuum level, so a change of binding energy between faces includes that of their potentials, and spectra wouldn't show it as it stands. Members can differ in their site and coverage, and their own records have the known errors."], "members": [{"member": "bare Ru(0001)", "note": "1s of B in BMe3, bonded to 3 C, and to 3 Ru of the surface; its sort is unchecked against measurements", "r²SCAN": 188.68, "RPBE": 189.01, "PBEsol": 188.96}, {"member": "Ru(0001), with a quarter layer of O in hcp hollows (2×2)", "note": "1s of B in BMe3, bonded to 3 C, and to O of the surface; its sort is unchecked against measurements", "r²SCAN": 188.14, "RPBE": 188.5, "PBEsol": 188.36}, {"member": "bare TiN(100)", "note": "1s of B in BMe3, bonded to 3 C, and to N of the surface; its own record has a doubt; its sort is unchecked against measurements. With a hole in every cell the work function is under 2 eV, so the species probably draws too many electrons.", "r²SCAN": 190.12, "RPBE": 190.35, "PBEsol": 190.23}], "agreement": {"margin": 0.1, "all methods": {"on_each_member's_sign": {"agree": 3, "disagree": 0}, "on_each_pair's_order": {"agree": 3, "disagree": 0}}, "RPBE against r²SCAN": {"on_each_member's_sign": {"agree": 3, "disagree": 0}, "on_each_pair's_order": {"agree": 3, "disagree": 0}, "mean_difference": 0.307, "mean_absolute_difference_as_percent_of_the_mean_size": 0.2, "mean_absolute_difference_in_changes_between_members_as_percent_of_their_mean_size": 6.6}, "PBEsol against r²SCAN": {"on_each_member's_sign": {"agree": 3, "disagree": 0}, "on_each_pair's_order": {"agree": 3, "disagree": 0}, "mean_difference": 0.203, "mean_absolute_difference_as_percent_of_the_mean_size": 0.1, "mean_absolute_difference_in_changes_between_members_as_percent_of_their_mean_size": 8.6}}}, {"quantity": "shift from free BMe3's B bonded to 3 C, in eV", "methods_and_checks": ["Plane-wave PAW DFT in VASP 6.6.1, as the difference of total energies with and without a core hole, corrected on a surface for the hole's periodic images. Each functional takes the same structure, which r²SCAN+rVV10 in our DFT code relaxed, mostly from a learned potential's proposal. Each element's binding energies are tied to one measured line, so the functionals' agreement on their size shows little, and it's their changes between members that test them. The runs have a frozen core, and on our test molecules r²SCAN's 2p shifts of Al, Si, P and S were on average 6 to 7% larger than all-electron PySCF's, by up to 0.6 eV, and some metals' were off by as large a share or more. A small shift whose initial- and final-state parts nearly cancel can be off by a larger one. A member with unlike atoms of an element gives the sort that its note names. Unless the quantity names an element, that atom can be of another element from one member to the next, as the one that binds comes first. Outside metals each face has its own zero, its vacuum level, so a change of binding energy between faces includes that of their potentials, and spectra wouldn't show it as it stands. Members can differ in their site and coverage, and their own records have the known errors."], "members": [{"member": "bare Ru(0001)", "note": "1s of B in BMe3, bonded to 3 C, and to 3 Ru of the surface; counted from free BMe3's B bonded to 3 C; its sort is unchecked against measurements", "r²SCAN": -2.19, "RPBE": -2.29, "PBEsol": -2.03}, {"member": "Ru(0001), with a quarter layer of O in hcp hollows (2×2)", "note": "1s of B in BMe3, bonded to 3 C, and to O of the surface; counted from free BMe3's B bonded to 3 C; its sort is unchecked against measurements", "r²SCAN": -2.57, "RPBE": -2.65, "PBEsol": -2.5}, {"member": "bare TiN(100)", "note": "1s of B in BMe3, bonded to 3 C, and to N of the surface; counted from free BMe3's B bonded to 3 C; its own record has a doubt; its sort is unchecked against measurements. With a hole in every cell the work function is under 2 eV, so the species probably draws too many electrons.", "r²SCAN": -3.09, "RPBE": -3.19, "PBEsol": -3.03}, {"member": "β-Si₃N₄(0001) with 6.0 NH₂ and 6.0 NH per nm²", "note": "1s of B in BMe3, bonded to 3 C, and to N of the surface; counted from free BMe3's B bonded to 3 C; its sort is unchecked against measurements", "r²SCAN": -3.69, "HSE06": -3.79, "PBEsol": -3.71}, {"member": "hydroxylated α-Al₂O₃(0001), with 15.3 bridging OH per nm²", "note": "1s of B in BMe3, bonded to 3 C, and to O of the surface; counted from free BMe3's B bonded to 3 C; its sort is unchecked against measurements", "r²SCAN": -2.43, "HSE06": -2.51, "PBEsol": -2.45}, {"member": "hydroxylated monoclinic HfO₂(-111), with 2.3 terminal OH and 2.3 bridging OH per nm²", "note": "1s of B in BMe3, bonded to 3 C, and to O of the surface; counted from free BMe3's B bonded to 3 C; its sort is unchecked against measurements", "r²SCAN": -2.37, "HSE06": -2.44, "PBEsol": -2.4}], "agreement": {"margin": 0.1, "all methods": {"on_each_member's_sign": {"agree": 6, "disagree": 0}, "on_each_pair's_order": {"agree": 12, "disagree": 0, "too_close_to_tell": 3}}, "PBEsol against r²SCAN": {"on_each_member's_sign": {"agree": 6, "disagree": 0}, "on_each_pair's_order": {"agree": 12, "disagree": 0, "too_close_to_tell": 3}, "mean_difference": 0.0367, "mean_absolute_difference_as_percent_of_the_mean_size": 2.2, "mean_absolute_difference_in_changes_between_members_as_percent_of_their_mean_size": 13.3}, "RPBE against r²SCAN": {"on_each_member's_sign": {"agree": 3, "disagree": 0}, "on_each_pair's_order": {"agree": 3, "disagree": 0}, "mean_difference": -0.0933, "mean_absolute_difference_as_percent_of_the_mean_size": 3.6, "mean_absolute_difference_in_changes_between_members_as_percent_of_their_mean_size": 2.2}, "HSE06 against r²SCAN": {"on_each_member's_sign": {"agree": 3, "disagree": 0}, "on_each_pair's_order": {"agree": 2, "disagree": 0, "too_close_to_tell": 1}, "mean_difference": -0.0833, "mean_absolute_difference_as_percent_of_the_mean_size": 2.9, "mean_absolute_difference_in_changes_between_members_as_percent_of_their_mean_size": 2.3}}}, {"quantity": "C 1s binding energy from the Fermi level, in eV", "methods_and_checks": ["Plane-wave PAW DFT in VASP 6.6.1, as the difference of total energies with and without a core hole, corrected on a surface for the hole's periodic images. Each functional takes the same structure, which r²SCAN+rVV10 in our DFT code relaxed, mostly from a learned potential's proposal. Each element's binding energies are tied to one measured line, so the functionals' agreement on their size shows little, and it's their changes between members that test them. The runs have a frozen core, and on our test molecules r²SCAN's 2p shifts of Al, Si, P and S were on average 6 to 7% larger than all-electron PySCF's, by up to 0.6 eV, and some metals' were off by as large a share or more. A small shift whose initial- and final-state parts nearly cancel can be off by a larger one. A member with unlike atoms of an element gives the sort that its note names. Unless the quantity names an element, that atom can be of another element from one member to the next, as the one that binds comes first. Outside metals each face has its own zero, its vacuum level, so a change of binding energy between faces includes that of their potentials, and spectra wouldn't show it as it stands. Members can differ in their site and coverage, and their own records have the known errors."], "members": [{"member": "bare Ru(0001)", "note": "1s of C in BMe3, bonded to 3 H and B, and to Ru of the surface; its sort is unchecked against measurements", "r²SCAN": 283.68, "RPBE": 283.71, "PBEsol": 283.7}, {"member": "Ru(0001), with a quarter layer of O in hcp hollows (2×2)", "note": "1s of C in BMe3, bonded to 3 H and B; the mean of 2 at 282.48 and 1 at 282.67 in r²SCAN; its sort is unchecked against measurements", "r²SCAN": 282.54, "RPBE": 282.64, "PBEsol": 282.56}, {"member": "bare TiN(100)", "note": "1s of C in BMe3, bonded to 3 H and B, and to Ti of the surface; its own record has a doubt; its sort is unchecked against measurements. With a hole in every cell the work function is under 2 eV, so the species probably draws too many electrons.", "r²SCAN": 284.66, "RPBE": 284.62, "PBEsol": 284.57}], "agreement": {"margin": 0.1, "all methods": {"on_each_member's_sign": {"agree": 3, "disagree": 0}, "on_each_pair's_order": {"agree": 3, "disagree": 0}}, "RPBE against r²SCAN": {"on_each_member's_sign": {"agree": 3, "disagree": 0}, "on_each_pair's_order": {"agree": 3, "disagree": 0}, "mean_difference": 0.03, "mean_absolute_difference_as_percent_of_the_mean_size": 0.0, "mean_absolute_difference_in_changes_between_members_as_percent_of_their_mean_size": 6.6}, "PBEsol against r²SCAN": {"on_each_member's_sign": {"agree": 3, "disagree": 0}, "on_each_pair's_order": {"agree": 3, "disagree": 0}, "mean_difference": -0.0167, "mean_absolute_difference_as_percent_of_the_mean_size": 0.0, "mean_absolute_difference_in_changes_between_members_as_percent_of_their_mean_size": 5.2}}}, {"quantity": "shift from free BMe3's C bonded to 3 H and B, in eV", "methods_and_checks": ["Plane-wave PAW DFT in VASP 6.6.1, as the difference of total energies with and without a core hole, corrected on a surface for the hole's periodic images. Each functional takes the same structure, which r²SCAN+rVV10 in our DFT code relaxed, mostly from a learned potential's proposal. Each element's binding energies are tied to one measured line, so the functionals' agreement on their size shows little, and it's their changes between members that test them. The runs have a frozen core, and on our test molecules r²SCAN's 2p shifts of Al, Si, P and S were on average 6 to 7% larger than all-electron PySCF's, by up to 0.6 eV, and some metals' were off by as large a share or more. A small shift whose initial- and final-state parts nearly cancel can be off by a larger one. A member with unlike atoms of an element gives the sort that its note names. Unless the quantity names an element, that atom can be of another element from one member to the next, as the one that binds comes first. Outside metals each face has its own zero, its vacuum level, so a change of binding energy between faces includes that of their potentials, and spectra wouldn't show it as it stands. Members can differ in their site and coverage, and their own records have the known errors."], "members": [{"member": "bare Ru(0001)", "note": "1s of C in BMe3, bonded to 3 H and B, and to Ru of the surface; counted from free BMe3's C bonded to 3 H and B; its sort is unchecked against measurements", "r²SCAN": -1.16, "RPBE": -1.3, "PBEsol": -1.07}, {"member": "Ru(0001), with a quarter layer of O in hcp hollows (2×2)", "note": "1s of C in BMe3, bonded to 3 H and B; the mean of 2 at -2.20 and 1 at -2.00 in r²SCAN; counted from free BMe3's C bonded to 3 H and B; its sort is unchecked against measurements", "r²SCAN": -2.13, "RPBE": -2.22, "PBEsol": -2.09}, {"member": "bare TiN(100)", "note": "1s of C in BMe3, bonded to 3 H and B, and to Ti of the surface; counted from free BMe3's C bonded to 3 H and B; its own record has a doubt; its sort is unchecked against measurements. With a hole in every cell the work function is under 2 eV, so the species probably draws too many electrons.", "r²SCAN": -2.52, "RPBE": -2.64, "PBEsol": -2.47}, {"member": "β-Si₃N₄(0001) with 6.0 NH₂ and 6.0 NH per nm²", "note": "1s of C in BMe3, bonded to 3 H and B; counted from free BMe3's C bonded to 3 H and B; its sort is unchecked against measurements", "r²SCAN": -2.84, "HSE06": -2.87, "PBEsol": -2.86}, {"member": "hydroxylated α-Al₂O₃(0001), with 15.3 bridging OH per nm²", "note": "1s of C in BMe3, bonded to 3 H and B; counted from free BMe3's C bonded to 3 H and B; its sort is unchecked against measurements", "r²SCAN": -1.98, "HSE06": -2.01, "PBEsol": -1.98}, {"member": "hydroxylated monoclinic HfO₂(-111), with 2.3 terminal OH and 2.3 bridging OH per nm²", "note": "1s of C in BMe3, bonded to 3 H and B, and to Hf of the surface; counted from free BMe3's C bonded to 3 H and B; its sort is unchecked against measurements", "r²SCAN": -1.75, "HSE06": -1.74, "PBEsol": -1.78}], "agreement": {"margin": 0.1, "all methods": {"on_each_member's_sign": {"agree": 6, "disagree": 0}, "on_each_pair's_order": {"agree": 15, "disagree": 0}}, "PBEsol against r²SCAN": {"on_each_member's_sign": {"agree": 6, "disagree": 0}, "on_each_pair's_order": {"agree": 15, "disagree": 0}, "mean_difference": 0.0217, "mean_absolute_difference_as_percent_of_the_mean_size": 1.9, "mean_absolute_difference_in_changes_between_members_as_percent_of_their_mean_size": 7.8}, "RPBE against r²SCAN": {"on_each_member's_sign": {"agree": 3, "disagree": 0}, "on_each_pair's_order": {"agree": 3, "disagree": 0}, "mean_difference": -0.117, "mean_absolute_difference_as_percent_of_the_mean_size": 6.0, "mean_absolute_difference_in_changes_between_members_as_percent_of_their_mean_size": 3.7}, "HSE06 against r²SCAN": {"on_each_member's_sign": {"agree": 3, "disagree": 0}, "on_each_pair's_order": {"agree": 3, "disagree": 0}, "mean_difference": -0.0167, "mean_absolute_difference_as_percent_of_the_mean_size": 1.1, "mean_absolute_difference_in_changes_between_members_as_percent_of_their_mean_size": 3.7}}}, {"quantity": "shift from the substrate's own line, of a surface atom that the species has changed, in eV", "methods_and_checks": ["Plane-wave PAW DFT in VASP 6.6.1, as the difference of total energies with and without a core hole, corrected on a surface for the hole's periodic images. Each functional takes the same structure, which r²SCAN+rVV10 in our DFT code relaxed, mostly from a learned potential's proposal. Each element's binding energies are tied to one measured line, so the functionals' agreement on their size shows little, and it's their changes between members that test them. The runs have a frozen core, and on our test molecules r²SCAN's 2p shifts of Al, Si, P and S were on average 6 to 7% larger than all-electron PySCF's, by up to 0.6 eV, and some metals' were off by as large a share or more. A small shift whose initial- and final-state parts nearly cancel can be off by a larger one. A member with unlike atoms of an element gives the sort that its note names. Unless the quantity names an element, that atom can be of another element from one member to the next, as the one that binds comes first. Outside metals each face has its own zero, its vacuum level, so a change of binding energy between faces includes that of their potentials, and spectra wouldn't show it as it stands. Members can differ in their site and coverage, and their own records have the known errors."], "members": [{"member": "bare Ru(0001)", "note": "3d5/2 of surface Ru bonded to H and 9 Ru, and to C and B of the species; its sort is unchecked against measurements", "r²SCAN": -0.2, "RPBE": -0.19, "PBEsol": -0.17}, {"member": "bare TiN(100)", "note": "2p3/2 of surface Ti bonded to 5 N, and to C of the species; its sort is unchecked against measurements", "r²SCAN": 0.06, "RPBE": 0.04, "PBEsol": 0.04}, {"member": "β-Si₃N₄(0001) with 6.0 NH₂ and 6.0 NH per nm²", "note": "1s of surface N bonded to 2 H and Si, and to B of the species; its sort is unchecked against measurements", "r²SCAN": 2.36, "HSE06": 2.39, "PBEsol": 2.22}, {"member": "hydroxylated α-Al₂O₃(0001), with 15.3 bridging OH per nm²", "note": "1s of surface O bonded to H and Al, and to B of the species; its sort is unchecked against measurements", "r²SCAN": 1.86, "HSE06": 1.88, "PBEsol": 1.78}, {"member": "hydroxylated monoclinic HfO₂(-111), with 2.3 terminal OH and 2.3 bridging OH per nm²", "note": "4f7/2 of surface Hf bonded to 6 O and H, and to C of the species; its sort is unchecked against measurements", "r²SCAN": 0.18, "HSE06": 0.2, "PBEsol": 0.16}], "agreement": {"margin": 0.1, "all methods": {"on_each_member's_sign": {"agree": 4, "disagree": 0, "too_close_to_tell": 1}, "on_each_pair's_order": {"agree": 10, "disagree": 0}}, "PBEsol against r²SCAN": {"on_each_member's_sign": {"agree": 4, "disagree": 0, "too_close_to_tell": 1}, "on_each_pair's_order": {"agree": 10, "disagree": 0}, "mean_difference": -0.046, "mean_absolute_difference_as_percent_of_the_mean_size": 6.2, "mean_absolute_difference_in_changes_between_members_as_percent_of_their_mean_size": 5.8}, "HSE06 against r²SCAN": {"on_each_member's_sign": {"agree": 3, "disagree": 0}, "on_each_pair's_order": {"agree": 3, "disagree": 0}, "mean_difference": 0.0233, "mean_absolute_difference_as_percent_of_the_mean_size": 1.6, "mean_absolute_difference_in_changes_between_members_as_percent_of_their_mean_size": 0.5}, "RPBE against r²SCAN": {"on_each_member's_sign": {"agree": 1, "disagree": 0, "too_close_to_tell": 1}, "on_each_pair's_order": {"agree": 1, "disagree": 0}, "mean_difference": -0.005, "mean_absolute_difference_as_percent_of_the_mean_size": 11.5, "mean_absolute_difference_in_changes_between_members_as_percent_of_their_mean_size": 11.5}}}, {"quantity": "B 1s binding energy from the clean face's vacuum level, in eV", "methods_and_checks": ["Plane-wave PAW DFT in VASP 6.6.1, as the difference of total energies with and without a core hole, corrected on a surface for the hole's periodic images. Each functional takes the same structure, which r²SCAN+rVV10 in our DFT code relaxed, mostly from a learned potential's proposal. Each element's binding energies are tied to one measured line, so the functionals' agreement on their size shows little, and it's their changes between members that test them. The runs have a frozen core, and on our test molecules r²SCAN's 2p shifts of Al, Si, P and S were on average 6 to 7% larger than all-electron PySCF's, by up to 0.6 eV, and some metals' were off by as large a share or more. A small shift whose initial- and final-state parts nearly cancel can be off by a larger one. A member with unlike atoms of an element gives the sort that its note names. Unless the quantity names an element, that atom can be of another element from one member to the next, as the one that binds comes first. Outside metals each face has its own zero, its vacuum level, so a change of binding energy between faces includes that of their potentials, and spectra wouldn't show it as it stands. Members can differ in their site and coverage, and their own records have the known errors."], "members": [{"member": "β-Si₃N₄(0001) with 6.0 NH₂ and 6.0 NH per nm²", "note": "1s of B in BMe3, bonded to 3 C, and to N of the surface; its sort is unchecked against measurements", "r²SCAN": 192.22, "HSE06": 192.05, "PBEsol": 192.45}, {"member": "hydroxylated α-Al₂O₃(0001), with 15.3 bridging OH per nm²", "note": "1s of B in BMe3, bonded to 3 C, and to O of the surface; its sort is unchecked against measurements", "r²SCAN": 193.49, "HSE06": 193.34, "PBEsol": 193.71}, {"member": "hydroxylated monoclinic HfO₂(-111), with 2.3 terminal OH and 2.3 bridging OH per nm²", "note": "1s of B in BMe3, bonded to 3 C, and to O of the surface; its sort is unchecked against measurements", "r²SCAN": 193.54, "HSE06": 193.4, "PBEsol": 193.76}], "agreement": {"margin": 0.1, "all methods": {"on_each_member's_sign": {"agree": 3, "disagree": 0}, "on_each_pair's_order": {"agree": 2, "disagree": 0, "too_close_to_tell": 1}}, "HSE06 against r²SCAN": {"on_each_member's_sign": {"agree": 3, "disagree": 0}, "on_each_pair's_order": {"agree": 2, "disagree": 0, "too_close_to_tell": 1}, "mean_difference": -0.153, "mean_absolute_difference_as_percent_of_the_mean_size": 0.1, "mean_absolute_difference_in_changes_between_members_as_percent_of_their_mean_size": 2.3}, "PBEsol against r²SCAN": {"on_each_member's_sign": {"agree": 3, "disagree": 0}, "on_each_pair's_order": {"agree": 2, "disagree": 0, "too_close_to_tell": 1}, "mean_difference": 0.223, "mean_absolute_difference_as_percent_of_the_mean_size": 0.1, "mean_absolute_difference_in_changes_between_members_as_percent_of_their_mean_size": 0.8}}}, {"quantity": "C 1s binding energy from the clean face's vacuum level, in eV", "methods_and_checks": ["Plane-wave PAW DFT in VASP 6.6.1, as the difference of total energies with and without a core hole, corrected on a surface for the hole's periodic images. Each functional takes the same structure, which r²SCAN+rVV10 in our DFT code relaxed, mostly from a learned potential's proposal. Each element's binding energies are tied to one measured line, so the functionals' agreement on their size shows little, and it's their changes between members that test them. The runs have a frozen core, and on our test molecules r²SCAN's 2p shifts of Al, Si, P and S were on average 6 to 7% larger than all-electron PySCF's, by up to 0.6 eV, and some metals' were off by as large a share or more. A small shift whose initial- and final-state parts nearly cancel can be off by a larger one. A member with unlike atoms of an element gives the sort that its note names. Unless the quantity names an element, that atom can be of another element from one member to the next, as the one that binds comes first. Outside metals each face has its own zero, its vacuum level, so a change of binding energy between faces includes that of their potentials, and spectra wouldn't show it as it stands. Members can differ in their site and coverage, and their own records have the known errors."], "members": [{"member": "β-Si₃N₄(0001) with 6.0 NH₂ and 6.0 NH per nm²", "note": "1s of C in BMe3, bonded to 3 H and B; its sort is unchecked against measurements", "r²SCAN": 287.05, "HSE06": 287.04, "PBEsol": 287.09}, {"member": "hydroxylated α-Al₂O₃(0001), with 15.3 bridging OH per nm²", "note": "1s of C in BMe3, bonded to 3 H and B; its sort is unchecked against measurements", "r²SCAN": 287.91, "HSE06": 287.9, "PBEsol": 287.97}, {"member": "hydroxylated monoclinic HfO₂(-111), with 2.3 terminal OH and 2.3 bridging OH per nm²", "note": "1s of C in BMe3, bonded to 3 H and B, and to Hf of the surface; its sort is unchecked against measurements", "r²SCAN": 288.14, "HSE06": 288.17, "PBEsol": 288.17}], "agreement": {"margin": 0.1, "all methods": {"on_each_member's_sign": {"agree": 3, "disagree": 0}, "on_each_pair's_order": {"agree": 3, "disagree": 0}}, "HSE06 against r²SCAN": {"on_each_member's_sign": {"agree": 3, "disagree": 0}, "on_each_pair's_order": {"agree": 3, "disagree": 0}, "mean_difference": 0.00333, "mean_absolute_difference_as_percent_of_the_mean_size": 0.0, "mean_absolute_difference_in_changes_between_members_as_percent_of_their_mean_size": 3.7}, "PBEsol against r²SCAN": {"on_each_member's_sign": {"agree": 3, "disagree": 0}, "on_each_pair's_order": {"agree": 3, "disagree": 0}, "mean_difference": 0.0433, "mean_absolute_difference_as_percent_of_the_mean_size": 0.0, "mean_absolute_difference_in_changes_between_members_as_percent_of_their_mean_size": 2.8}}}]}